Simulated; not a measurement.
{"formula": "Sb2Se3", "space_group": "Pnma", "property": "sound speeds, the Debye temperature, and rough estimates of the thermal conductivity", "method": {"name": "Christoffel's equation for sound, starting from the crystal as relaxed in r²SCAN", "program": "dft", "run_in": "r²SCAN", "by_quantity": ["Debye temperature, longitudinal speed of sound, transverse speed of sound: r²SCAN, from the elastic constants"], "in_general": "The elastic constants, from strained cells in the ground state's own method, give the speeds and the Debye temperature. Cahill's model gives the conductivity of a glass, and Slack's formula a rough one for the crystal, with no scattering calculated and the anharmonicity guessed from Poisson's ratio. In our test on 51 measured crystals, with r²SCAN's elastic constants, Slack's was typically off by a factor of 2.6, either way. The ground state's own program gives the stresses. Our own scripts fit the elastic constants to them, and apply the published formulas."}, "caution": "Some of these results are doubtful; see the notes after them.", "values": {"longitudinal_sound_speed_of_a_polycrystal_in_km/s": 2.43, "shear_sound_speed_of_a_polycrystal_in_km/s": 1.37, "Debye_mean_of_the_sound_speeds_in_km/s": 1.42, "highest_sound_speed_in_any_direction_in_km/s": 3.76, "lowest_sound_speed_in_any_direction_in_km/s": 0.78, "acoustic_impedance_of_a_polycrystal_in_MRayl": 13.2, "Debye_temperature_from_the_elastic_constants_in_K": 137, "least_lattice_thermal_conductivity_at_300_K_by_Cahill's_model_in_W/(m_K)": 0.3, "lattice_thermal_conductivity_at_300_K_by_Slack's_formula_in_W/(m_K)": 0.4}, "structure": {"cell": {"a": 12.463, "b": 3.999, "c": 11.769}, "sites": [["Sb", "4c", 0.0376, 0.25, 0.1705], ["Sb", "4c", 0.3611, 0.25, 0.9631], ["Se", "4c", 0.0505, 0.25, 0.6269], ["Se", "4c", 0.2052, 0.25, 0.3097], ["Se", "4c", 0.3718, 0.25, 0.5538]], "relaxed_in": "r²SCAN", "starting_structure": "a measured one from the Crystallography Open Database"}, "notes_on_the_results": {"notes": ["Sound, from the elastic constants by the DFT code's r²SCAN: in a polycrystal 2.43 km/s lengthwise and 1.37 in shear, from a bulk modulus of 18.6 GPa, a shear modulus of 10.2 GPa and a density of 5.44 g/cm³. Its acoustic impedance is 13.2 MRayl.", "The three waves' speeds in km/s are 1.80, 1.47 and 0.78 along a; 3.76, 1.93 and 0.78 along b; 2.29, 1.93 and 1.47 along c. Over all directions they range from 0.78 to 3.76.", "Debye temperature: 137 K, from a mean speed of 1.42 km/s, which is over the single crystal's directions and weights the slowest waves most.", "Cahill's model gives 0.30 W/(m K) at 300 K for the conductivity that its lattice would have as a glass, which is roughly the least that it could have.", "Slack's formula gives 0.43 W/(m K) at 300 K, for 20 atoms in the primitive cell and a Grüneisen parameter of 1.59, which is only guessed from Poisson's ratio, 0.27. No scattering of phonons was calculated.", "Its strongest bonds join up in one direction at most, so the forces between its chains, molecules, ions or lone atoms set most of its speeds. Vibrations, which are left out, would soften those forces. r²SCAN has no long-range dispersion forces, so any speed that rests on contacts between neutral layers, chains or molecules is unsure."], "on_the_method": {"caveats": ["Its strongest bonds join up in one direction at most, so the forces between its chains, molecules, ions or lone atoms set most of its speeds. Vibrations, which are left out, would soften those forces. r²SCAN has no long-range dispersion forces, so any speed that rests on contacts between neutral layers, chains or molecules is unsure."]}}, "run_times": {"this_calculation": ["r²SCAN relaxation in a fixed cell for the elastic constants, 7 runs (20 atoms, 32 k-points): from 93 s to 3.7 min (both of those: 7 steps) on 16 vCPUs (Intel Xeon), summing to 19 min."]}}